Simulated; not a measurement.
{"fragment": "Al(CH3)2Cl", "formula": "AlC2H6Cl", "face": "RhAl(110)", "about": "Part of a network of reactions for the thermal atomic layer deposition of RhAl on itself. The slab was cut from the crystal at rev-vdW-DF2's lattice (a = 2.990 Å), and is 6.4 Å thick, with its lowest 50% of atoms held and Al and Rh outermost. In rev-vdW-DF2 it had the lowest surface energy of 8 endings of 5 low-index faces that aren't polar, each in its smallest cell, at chemical potentials midway between those of the film's equilibria with its two neighbouring solids. In rev-vdW-DF2's tests of this slab with Cl, CO and an adatom, a finer k-mesh than the energies' moved an energy of adsorption by up to 0.04 eV (2.3%), a wider cell (where the site was the same) by 0.009 eV (0.5%), and more held layers by 0.06 eV (3.7%), where the percentages are of those energies' mean size.", "method": "Plane-wave PAW DFT. rev-vdW-DF2 made the structures and vibrations, from starts that learned potentials proposed, and r²SCAN+rVV10, optB88-vdW and RPBE are single points on those structures. optB88-vdW is close kin to rev-vdW-DF2, so their agreement shows little, and RPBE has no dispersion, so it binds large fragments too weakly. A star marks what is adsorbed. Each fragment is alone in its cell on a clean face, where a film that grows is crowded and rough. Energies are electronic, with no zero-point energy unless they say so. The slab is Al32Rh32, with its lowest 32 atoms held, in a cell of 1.01 nm² by 25 Å, with a dipole correction. Its k-mesh is 2×2 shifted for structures and 3×3 for energies, which are extrapolated from a Gaussian smearing of 0.2 eV. Each energy had a search for lower electronic states. rev-vdW-DF2's also tested for a magnet, and the other methods have spin only where it found one. Free molecules and solids were relaxed in rev-vdW-DF2 too, in cells and meshes of their own, and each method has one cutoff for them and the slab. Atoms count as bonded within 1.22 times the sum of their covalent radii plus 0.1 Å, and hollows of different stacking aren't told apart. Wavenumbers are with the slab held still, so by the reduced mass the stretch of a bond to one of its atoms is too low, by up to about half where that atom is much the lighter.", "search": "The learned potential PET-MAD relaxed 112 starts, which were made by bringing the free molecule down onto the face, and as that could put its centre on the slab, 48 more that were docked. It then tried 64 changes to the lowest. Another learned potential relaxed 144 more starts. DFT relaxed 5 of the proposed structures.", "known_errors": ["Against 9 binding energies of H, O and small molecules on Ru, Rh and Ir, derived from measurements, the mean absolute error was 0.33 eV (29% of the mean size) in rev-vdW-DF2, 0.49 (43%) in r²SCAN+rVV10, 0.33 (29%) in optB88-vdW and 0.29 (25%) in RPBE. In rev-vdW-DF2, all of them were too strong. RPBE's error is mostly that of NH₃ and two alkanes, which it binds too weakly or not at all. In rev-vdW-DF2, 7 differences between them of over 0.2 eV (0.61 on average) were 25% off, and 100% had the right sign. So rev-vdW-DF2 missed our pass mark (0.2 eV and 25%, with differences under 50% off and 85% right in sign). Trends between faces are barely tested. No measured case had a halogen, a precursor or a large ligand, or was on Mo or a compound.", "In all 26 whole reactions that were checked against tabulated enthalpies (of metal halides, carbonyls and RuO₄), all four methods put the way from the gaseous precursor to the film too far uphill, by a mean 1.6 to 1.9 eV a molecule (47% to 57% of the mean size). Their spread doesn't show this error, and how it's shared among the steps is unknown.", "A random 75 early fragments were searched again, about three times as hard and from another seed. In rev-vdW-DF2 that found a state over 0.1 eV lower (3% of a mean formation energy) in 6 of them, by at most 0.8 eV. The larger ones among them had had about 50 to 65 starts on PET-MAD, where later ones have 112."], "first_starts_that_became_something_else_on_PET-MAD": {"Al(CH3)2* + Cl*": 5}, "adsorption_energy_eV": {"reaction": "Al(CH3)2Cl(g) → Al(CH3)2Cl*", "rev-vdW-DF2": -1.62, "r²SCAN+rVV10": -1.86, "optB88-vdW": -1.57, "RPBE": -0.56, "range": "1.30 eV, 93% of their mean size (0.29 eV without RPBE)", "signs": "agree"}, "formation_energy_eV": {"reaction": "Al(solid) + 2 CH4(g) + HCl(g) → Al(CH3)2Cl* + 1.5 H2(g)", "rev-vdW-DF2": -1.48, "r²SCAN+rVV10": -1.64, "optB88-vdW": -1.64, "RPBE": -0.31, "range": "1.33 eV, 105% of their mean size (0.16 eV without RPBE)", "signs": "agree"}, "desorption": {"about": "Whole, by detailed balance with an ideal gas, assuming that every collision sticks with no barrier, on 15 sites a nm². It may react sooner. The adsorbate's atoms vibrate harmonically on a rigid slab, with imaginary modes and those under 50 cm⁻¹ raised to that, which understates the entropy of what is loosely bound.", "°C": [200, 300, 400], "rev-vdW-DF2_zero_point_change_on_adsorbing_eV": 0.03, "free_energy_of_adsorption_at_10_Pa_eV": {"rev-vdW-DF2": [-0.22, 0.07, 0.34], "r²SCAN+rVV10": [-0.45, -0.17, 0.11], "optB88-vdW": [-0.16, 0.12, 0.4]}, "log10_rate_constant_per_s": {"rev-vdW-DF2": [1.6, 4.5, 6.4], "r²SCAN+rVV10": [-0.9, 2.4, 4.6], "optB88-vdW": [2.2, 5.0, 6.8], "range": [3.1, 2.6, 2.2]}, "unbound_at_this_structure_or_too_weakly_bound_for_a_rate_in": ["RPBE"]}, "in_rev-vdW-DF2": {"bonded": "Al to 2 Al and 2 Rh; C to 1 Rh; Cl to 1 Al", "bonds_to_the_slab_Å": {"Al1–Rh(s)": [2.52, 2.59], "Al1–Al(s)": [2.84, 3.07], "C2–Rh(s)": [2.25], "Cl10–Al(s)": [2.5]}, "own_bonds_Å": {"Al1–C2": 2.31, "Al1–C6": 1.96, "Al1–Cl10": 2.32}, "bader_charge_e": 0.17, "bader_charges_e": {"Al1": 2.1, "C2": -0.43, "C6": -0.7, "Cl10": -0.84}, "work_function_eV": {"clean": 5.05, "with_it": 4.93}, "d_band_centre_of_the_bonded_atoms_when_clean_eV": -1.61, "largest_move_of_a_slab_atom_Å": 0.24, "wavenumbers_cm-1": "57 73 80 123 131 139 150 173 201 226 260 314 367 611 627 658 672 725 1173 1195 1380 1394 1400 1433 2874 2927 2927 2997 3003 3015", "poses_and_their_eV_above_it_on_the_structures_mesh": [["Al to 2 Al and 2 Rh; C to 1 Rh; Cl to 1 Al", 0.0], ["Al to 1 Rh; Cl to 1 Rh", 0.19], ["Al to 1 Al and 2 Rh; C to 1 Rh; Cl to 1 Rh", 0.32]], "structure_Å": "Al1 0.00 0.00 2.00; C2 1.56 1.69 2.22; H3 2.00 2.70 2.17; H4 2.33 1.03 2.65; H5 0.75 1.83 2.96; C6 0.52 -1.07 3.56; H7 1.48 -1.58 3.39; H8 -0.24 -1.85 3.73; H9 0.60 -0.46 4.48; Cl10 -1.84 1.29 2.56; Al(s) -1.61 1.33 0.08; Al(s) 1.94 -1.18 -0.06; Rh(s) -0.66 -1.12 -0.15; Rh(s) 1.08 1.32 0.05"}, "run_times": ["a search for a fragment's poses with the learned potential PET-MAD (74 atoms): 613 s on 16 vCPUs (AMD EPYC).", "relaxations with a learned potential, and not DFT (74 atoms): 20 s on one shared H100.", "rev-vdW-DF2 relaxation of a slab, 6 runs (64 to 74 atoms): 21 to 173 s each on 16 vCPUs (AMD EPYC, Intel Xeon).", "rev-vdW-DF2 single point on a slab, with a search for lower electronic states, 3 runs (64 to 74 atoms): 12 to 179 s each on 16 vCPUs (AMD EPYC).", "r²SCAN+rVV10 single point on a slab, with a search for lower electronic states, 2 runs (64 to 74 atoms): 72 to 116 s each on 16 vCPUs (AMD EPYC).", "optB88-vdW single point on a slab, with a search for lower electronic states, 2 runs (64 to 74 atoms): 21 to 74 s each on 16 vCPUs (AMD EPYC, Intel Xeon).", "RPBE single point on a slab, with a search for lower electronic states, 2 runs (64 to 74 atoms): 18 to 34 s each on 16 vCPUs (AMD EPYC).", "rev-vdW-DF2 force constants of an adsorbate by finite differences in the DFT code, 2 runs (74 atoms): 321 to 380 s each on 16 vCPUs (AMD EPYC)."]}